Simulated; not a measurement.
{"formula": "Mn3Sb(PO4)6", "space_group": "R3", "property": "Mössbauer parameters", "of": {"nucleus": "121Sb"}, "method": {"name": "r²SCAN", "program": "dft", "known_error": "In our tests its isomer shifts missed 16 measured ones by 0.5 mm/s on average, and its quadrupole couplings missed 83 measured ones of various elements, three of them Sb's, by 10% in the median."}, "notes": ["The parameters are for atoms at rest. Velocities are for the γ ray of 37.13 keV. They are calculated without the U, on the structure and in the magnetic order that r²SCAN+U gave. The coupling is eQVzz, for the ground level's tabulated quadrupole moment Q of −543 mb (Stone, IAEA, INDC(NDS)-0833, 2021).", "The hyperfine field rests on the calculated magnetic order, leaves out its orbital and dipolar parts, and isn't given as a value. At Sb in Pd₂MnSb it was 15% too large (Phys. Rev. C 13, OSTI 7362589).", "The isomer shift is against InSb, from the density at the nucleus by a straight line that is fitted to the measured shifts of 16 sites. In our tests that line put InSb itself at +0.47 mm/s, and not at zero. How well it ranks similar crystals hasn't been tested.", "Spin–orbit coupling is left out, which can move the gradients at and beside Sb. In our tests it moved some heavy elements' by next to nothing, and Bi's in Bi₂Se₃ by over half.", "The gradients are those of the magnetic state, whose order, uneven filling of the orbitals or slight distortion can give a site a gradient or an asymmetry that the structure's symmetry forbids.", "The remaining notes are on the crystal's structure and ground state.", "r²SCAN+U can choose the wrong magnetic order, or give one to a crystal that really has none."], "caution": "The crystal's structure or ground state is in some doubt; see the notes after the results.", "values": {"sites": {"Sb": {"isomer_shift_mm_per_s": 10.16, "quadrupole_coupling_mm_per_s": 0.39, "Vzz_1e21_V_per_m2": -0.88, "asymmetry": 0.0, "Vzz_axis": "along c", "contact_hyperfine_field_T": null}}}, "structure": {"cell": {"a": 8.128, "c": 21.679}, "sites": [["Mn", "3a", 0, 0, 0], ["Mn", "3a", 0, 0, 0.2101], ["Mn", "3a", 0, 0, 0.5077], ["Sb", "3a", 0, 0, 0.7183], ["P", "9b", 0.0012, 0.712, 0.6065], ["P", "9b", 0.0065, 0.2852, 0.1103], ["O", "9b", 0.0855, 0.866, 0.2591], ["O", "9b", -0.0331, 0.1716, 0.7727], ["O", "9b", 0.008, 0.1959, 0.0484], ["O", "9b", 0.087, 0.8696, 0.5575], ["O", "9b", 0.1395, 0.679, 0.3359], ["O", "9b", 0.2008, 0.4518, 0.8275], ["O", "9b", 0.1371, 0.6345, 0.6135], ["O", "9b", 0.2069, 0.4452, 0.1243]], "relaxed_in": "r²SCAN+U (U = 1.7 eV on Mn)", "starting_structure": "a calculated one from the Materials Project"}, "ground_state": {"method": "r²SCAN+U", "program": "dft", "energy_above_hull_meV_per_atom": 42, "magnetic_order": "ferrimagnetic", "kind_of_order_is_decided_in_this_method": false}, "notes_on_the_results": {"notes": ["At Sb the calculation gives a contact hyperfine field of +4.2 T, counted as positive along the crystal's net spin moment.", "By Löwdin's projections, Sb's valence shell holds 0.89 s and 1.65 p electrons, of which the p orbital along the axis of Vzz holds 0.55 electrons, and the two across it 0.55 each on average. These counts move charge from anions to cations, so they compare only between sites with like neighbours, and to about 0.03 electron. In our tests an imbalance of under 0.2 electron followed the gradient poorly. In a few test crystals an s electron was worth about −19 mm/s of shift, and a p electron +1.", "The remaining notes are on the crystal's structure and ground state.", "The crystal's relaxation moved far from the starting structure.", "The magnetic order is undecided, since the lowest states are too close to rank with confidence.", "The electrons with a U may settle in several states, and this is the lowest that a search found in this cell.", "The ground state's Fermi level lies less than 0.1 eV below a gap of about 2.1 eV, with 1 hole between them for every 34 atoms. A functional without exact exchange, or a high symmetry, can spread out a carrier that the real crystal traps.", "The crystal comes out as a metal with its U, which suits insulators: a U favours moments, and an order of charges or orbitals that would open a gap can be missed."]}, "run_times": {"this_property": ["r²SCAN single point, 3 runs (34 atoms, spin-polarised): from 70 s (3×3×3 k-mesh) to 9.1 min (6×6×6 k-mesh) on 16 vCPUs (AMD EPYC), summing to 17 min.", "r²SCAN single point with electric field gradients, 2 runs (34 atoms, spin-polarised): 3.2 min (5×5×5 k-mesh) and 8.4 min (294 k-points) on 16 vCPUs.", "Together these used 7.7 vCPU-hours."]}}